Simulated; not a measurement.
{"formula": "Fe5SiB2", "space_group": "I4/mcm", "property": "core-level shift in X-ray photoemission", "of": {"line": "B 1s", "reference": "ZrB₂, in space group 191"}, "method": {"name": "r²SCAN without spin–orbit coupling, with a core electron lifted to the Fermi level on one atom in a supercell of 64 atoms, and the valence electrons relaxed (ΔSCF). Our own script subtracts the reference crystal's result", "program": "VASP 6.6.1", "known_error": "Our only tests on magnets were ten lines of Fe, Co, Ni, NiO, Co₃Sn₂S₂, CuBi₂O₄ and VN (to which r²SCAN gives moments), of which divalent Cu's lay 1.5 eV below the measured one, and the others from 0.7 below to 0.4 above, while in ionic oxides without moments most lines were about 1 eV too high."}, "notes": ["The spins were started in the crystal's ferromagnetic order. The reference, ZrB₂, is calculated with no moments allowed, so any shift includes what the moments themselves do.", "A positive shift is a higher binding energy than the reference's. The initial-state part is from the level's depth in the ground state, and the screening part is positive where the hole is screened less well than in the reference. Satellites, vibrations and surfaces are left out.", "The level's depth is from the crystal's own cell, and the screening part from two runs of the supercell with the same settings, with the hole and without. There the hole's atom is a species of its own, and the others may have softer PAW files.", "The reference was calculated at its measured structure.", "The remaining notes are on the crystal's structure and ground state.", "r²SCAN can give a metal moments that are too large, or that the real one lacks, and can choose the wrong order."], "values": {"binding_energy_from_the_fermi_level_eV": 187.83, "binding_energy_shift_eV": -0.07, "initial_state_part_eV": 0.35, "screening_part_eV": -0.42, "counted_from": "the Fermi level", "reference_counted_from": "the Fermi level"}, "structure": {"cell": {"a": 5.549, "c": 10.262}, "sites": [["Fe", "4c", 0, 0, 0], ["Fe", "16l", 0.1682, 0.6682, 0.1381], ["Si", "4a", 0, 0, 0.25], ["B", "8h", 0.3825, 0.8825, 0]], "relaxed_in": "r²SCAN", "starting_structure": "a calculated one from the Materials Project"}, "ground_state": {"method": "r²SCAN", "program": "our DFT code", "energy_above_hull_meV_per_atom": 0, "magnetic_order": "ferromagnetic"}, "run_times": {"this_property": ["VASP, r²SCAN ground state with its core levels, 2 runs: 29 s (3 atoms, 8,379 k-points) and 9.7 min (16 atoms, 600 k-points, spin-polarised) on 16 vCPUs (AMD EPYC).", "VASP, r²SCAN ΔSCF core-level binding energy from a ground state and a core-hole run, 2 runs: 12 min (81 atoms, 48 k-points) and 20 min (64 atoms, 36 k-points, spin-polarised) on 16 vCPUs (AMD EPYC).", "Together these used 11 vCPU-hours.", "Its runs, timed or not, include those on its reference."]}}